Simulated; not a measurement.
{"step": "Ru(chd)* → Ru* + chd*", "covered_by": "Al*, 10 in the cell, or 9.3 a nm²", "abbreviations": {"chd": "1,3-cyclohexadiene, C6H8"}, "face": "RuAl(100)", "about": "Part of a network of reactions for the thermal atomic layer deposition of RuAl on itself. The slab was cut from the crystal at rev-vdW-DF2's lattice (a = 2.993 Å), and is 8.8 Å thick, with its lowest 57% of atoms held and Al outermost. In rev-vdW-DF2 it had the lowest surface energy of 8 endings of 5 low-index faces that aren't polar, each in its smallest cell, at chemical potentials midway between those of the film's equilibria with its two neighbouring solids. In rev-vdW-DF2's tests of this slab with Cl, CO and an adatom, a finer k-mesh than the energies' moved an energy of adsorption by up to 0.02 eV (0.9%), a wider cell (where the site was the same) by 0.02 eV (0.9%), and more held layers by 0.02 eV (1.2%), where the percentages are of those energies' mean size.", "method": "Plane-wave PAW DFT in our DFT code. rev-vdW-DF2 made the structures and vibrations, from starts that learned potentials proposed, and r²SCAN+rVV10, optB88-vdW and RPBE are single points on those structures. optB88-vdW is close kin to rev-vdW-DF2, so their agreement shows little. RPBE has no dispersion, so it binds large fragments too weakly, to the slab and to each other. A star marks what is adsorbed. Energies are electronic, with no zero-point energy unless they say so. PET-MAD ran with D3 dispersion. The slab is Al48Ru36, with its lowest 48 atoms held, in a cell of 1.07 nm² by 30 Å, with a dipole correction. Its k-mesh is 2×2 shifted for structures and 3×3 for energies, which are extrapolated from a Gaussian smearing of 0.2 eV. Each energy had a search for lower electronic states. rev-vdW-DF2's also tested for a magnet, and the other methods have spin only where it found one. In a bond or a structure the slab's atoms are marked (s) and the layer's (l), and z is from the slab's highest atom under the layer alone. Atoms count as bonded within 1.22 times the sum of their covalent radii plus 0.1 Å, and hollows of different stacking aren't told apart. Wavenumbers are with the slab held still, so by the reduced mass the stretch of a bond to one of its atoms is too low, by up to about half where that atom is much the lighter. The layer is held still too, so the stretch of a heavy atom's bond to one of its light atoms can be several times too low. The layer serves as the surface. Its atoms stay near their places in the lowest arrangement found in which all touch the slab, and none of the slab's moves by over about 1.8 Å. Each energy is taken against that layer alone. Whatever the equation names is added to the whole layer. Whether such a layer would form, or last at a process's temperature, isn't tested here. Each reactant and product is at its lowest found, in a cell of its own with the whole layer.", "the_layer_alone_in_rev-vdW-DF2": {"copies_by_their_bonds": {"Al to 4 Al": 10}, "contacts_of_bonding_length_between_copies": {"Al–Al": 17}}, "search": "The learned potential PET-MAD began 32 scans, and refined the lowest. DFT tried 3 of its lowest paths, and a lower one may exist. Moves between sites are taken to be faster than the step.", "known_errors": ["Against 15 barriers of small molecules on Ru, Rh, Ir and NiAl, derived from measurements (three are those of functionals that match molecular beams, one of them RPBE), the mean absolute error was 0.41 eV (46% of the mean size) in rev-vdW-DF2, 0.50 (55%) in r²SCAN+rVV10, 0.35 (39%) in optB88-vdW and 0.16 (18%) in RPBE. On average rev-vdW-DF2 put the 7 from the gas 0.56 eV (77%) too low, the 5 splittings on the surface 0.29 eV (31%) too low and the 3 recombinations 0.28 eV (22%) too high. In rev-vdW-DF2, 29 differences between them of over 0.2 eV (0.87 on average) were 58% off, and 86% had the right sign. So rev-vdW-DF2 missed our pass mark (0.2 eV and 25%, with differences under 50% off and 85% right in sign). RPBE met it. Trends between faces are barely tested. No measured case had a halogen, a precursor or a large ligand, or was on Mo or a silicide.", "In all 26 whole reactions that were checked against tabulated enthalpies (of metal halides, carbonyls and RuO₄), all four methods put the way from the gaseous precursor to the film too far uphill, by a mean 1.6 to 1.9 eV a molecule (47% to 57% of the mean size). Their spread doesn't show this error, and how it's shared among the steps is unknown.", "That check is of clean faces. Among spectators only two values were checked, water's binding among O on Ru and CO's barrier to burning among O on Rh (with 0.44 of a layer, against the measured 0.5), and the mean absolute error was 0.18 eV (20% of the mean size) in rev-vdW-DF2, 0.33 (37%) in r²SCAN+rVV10, 0.18 (21%) in optB88-vdW and 0.27 (30%) in RPBE. These are too few for a pass.", "A lower arrangement may exist. A fragment that is no step's reactant has seldom had such a start.", "Of 161 random states and tops on covered faces, a search twice as long from another seed found one lower by over 0.1 eV for 29 (18%), by 1.12 eV at most, and only a higher one for 25. It found one for 1 of the 2 that had none.", "In 14 random cases with no spin in the narrower cells, VASP's r²SCAN+rVV10 gave the saddles' heights over their two ends within 0.008 eV of this program's on average (1.0% of their mean size), and 0.04 eV at worst."], "outcome": "On the lowest proposed path DFT couldn't converge this step's saddle, so the barrier is only an estimate, which may be too high or too low. The top is no stationary point: DFT relaxed it with its reacting coordinates held where PET-MAD's path was highest, and with springs on any other bond within the adsorbate that was about to part. ", "reaction_energy_eV": {"covered": {"rev-vdW-DF2": 0.78, "r²SCAN+rVV10": 0.96, "optB88-vdW": 0.71, "RPBE": 0.89, "range": "0.25 eV, 30% of their mean size (0.25 eV without RPBE)", "signs": "agree"}, "clean": {"rev-vdW-DF2": 0.91, "r²SCAN+rVV10": 1.27, "optB88-vdW": 0.73, "RPBE": 0.86}}, "in_rev-vdW-DF2": {"apart": {"Ru(chd)*": "Ru to 5 Al", "Ru*": "Ru to 7 Al and 1 Ru", "chd*": "C to 1 Al (×3)"}, "at_the_top": {"bonds_to_the_slab_Å": {"Ru1–Al(l)": [2.41, 2.42, 2.42, 2.42], "Ru1–Al(s)": [2.61]}, "own_bonds_Å": {"C2–C4": 1.45, "C4–C6": 1.36, "C6–C8": 1.5, "C8–C11": 1.53, "C11–H13": 1.15, "C2–C14": 1.35, "C11–C14": 1.49}, "bader_charge_e": -2.76, "bader_charges_e": {"Ru1": -2.73, "C2": -0.04, "C4": -0.05, "C6": -0.06, "C8": 0.05, "C11": 0.03, "C14": -0.04}, "work_function_eV": {"the_layer_alone": 4.19, "with_it": 3.8}, "structure_Å": "Ru1 0.00 0.00 2.76; C2 3.06 1.55 5.24; H3 3.90 2.25 5.22; C4 3.27 0.19 4.78; H5 4.20 -0.05 4.25; C6 2.34 -0.77 5.02; H7 2.52 -1.80 4.72; C8 1.14 -0.43 5.85; H9 1.41 -0.53 6.92; H10 0.31 -1.14 5.67; C11 0.69 1.00 5.58; H12 -0.14 1.30 6.24; H13 0.24 1.08 4.53; C14 1.83 1.96 5.63; H15 1.65 3.00 5.90; Al(s) -0.04 -0.02 0.15; Al(l) -0.56 2.17 1.85; Al(l) 2.11 0.58 1.75; Al(l) 0.45 -2.22 1.88; Al(l) -2.16 -0.60 1.83"}}, "notes": ["The clean face's top is no saddle."], "run_times": ["a search for a fragment's layers with the learned potential PET-MAD (108 atoms): 731 s on 16 vCPUs (AMD EPYC).", "anneals by molecular dynamics, and relaxations with a learned potential, and not DFT (94 atoms): 96 s on one shared H100.", "relaxations with a learned potential, and not DFT (94 atoms): 1 s on one shared H100.", "rev-vdW-DF2 relaxation of a slab in our DFT code, 5 runs (94 atoms): 45 to 68 s each on 16 vCPUs (AMD EPYC).", "rev-vdW-DF2 single point on a slab in our DFT code, with a search for lower electronic states, 4 runs (94 to 109 atoms): 20 to 1,388 s each on 16 vCPUs (AMD EPYC, Intel Xeon).", "a search for a fragment's poses with the learned potential PET-MAD (109 atoms): 702 s on 16 vCPUs (Intel Xeon).", "a search for a step's saddles with the learned potential PET-MAD (109 atoms): 2,429 s on 16 vCPUs (Intel Xeon).", "rev-vdW-DF2 search for a saddle and its ends in our DFT code, with the learned potential PET-MAD choosing the steps (109 atoms): 5,911 s on 16 vCPUs (Intel Xeon).", "r²SCAN+rVV10 single point on a slab in our DFT code, with a search for lower electronic states, 2 runs (94 to 109 atoms): 127 to 160 s each on 16 vCPUs (AMD EPYC).", "optB88-vdW single point on a slab in our DFT code, with a search for lower electronic states, 2 runs (94 to 109 atoms): 50 to 136 s each on 16 vCPUs (AMD EPYC, Intel Xeon).", "RPBE single point on a slab in our DFT code, with a search for lower electronic states, 2 runs (94 to 109 atoms): 37 to 54 s each on 16 vCPUs (AMD EPYC, Intel Xeon).", "rev-vdW-DF2 force constants of an adsorbate by finite differences in our DFT code, 3 runs (109 atoms): 389 to 1,381 s each on 16 vCPUs (AMD EPYC, Intel Xeon)."]}